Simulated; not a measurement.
{"formula": "CoNiSb6", "space_group": "C2/m", "property": "electric field gradients and quadrupole couplings", "method": {"name": "r²SCAN", "program": "our DFT code", "known_error": "In our tests on 74 crystals, 83 quadrupole couplings of various elements lay typically 10% from the measured ones, and within 25% four times in five, though small ones can be far off."}, "notes": ["The gradients are for atoms at rest. Vzz is the tensor's principal value of largest size. A coupling is the size of eQVzz/h, for the isotope's tabulated quadrupole moment Q (Stone, IAEA, INDC(NDS)-0833, 2021). A site's number counts its element's sites in the structure's order.", "Spin–orbit coupling is left out, which can move the gradients at and beside Sb. In our tests it moved some heavy elements' by next to nothing, and Bi's in Bi₂Se₃ by over half.", "The gradient at Ni is less sure than the known error says. In our repeats of gradients over 0.3 × 10²¹ V/m² that passed our other checks, our DFT code's and VASP's sizes differed by over a quarter at 17 of 48 sites of Ni and 12 of 44 of Ir, against 4% of all others.", "The remaining notes are on the crystal's structure and ground state.", "r²SCAN puts the magnetic metals Cr, Fe and Co too low in energy beside many of their compounds, so one that has been made can seem unstable, most of all where that element is among its competing phases."], "caution": "Some of these results are doubtful; see the notes after them.", "values": {"sites": {"Co": {"Vzz_1e21_V_per_m2": -2.03, "asymmetry": 0.45, "isotope": "59Co", "quadrupole_coupling_size_MHz": 20.6, "highest_NQR_line_MHz": 4.33}, "Ni": {"Vzz_1e21_V_per_m2": -1.75, "asymmetry": 0.31, "isotope": "61Ni", "quadrupole_coupling_size_MHz": 6.87, "highest_NQR_line_MHz": 3.49}, "Sb1": {"Vzz_1e21_V_per_m2": -8.41, "asymmetry": 0.98, "isotope": "121Sb", "quadrupole_coupling_size_MHz": 110, "highest_NQR_line_MHz": 29.3}, "Sb2": {"Vzz_1e21_V_per_m2": -17.8, "asymmetry": 0.67, "Vzz_axis": "along b", "isotope": "121Sb", "quadrupole_coupling_size_MHz": 233, "highest_NQR_line_MHz": 65.2}, "Sb3": {"Vzz_1e21_V_per_m2": -14.7, "asymmetry": 0.58, "Vzz_axis": "at 15° to its shortest bond (to Co)", "isotope": "121Sb", "quadrupole_coupling_size_MHz": 192, "highest_NQR_line_MHz": 54.5}, "Sb4": {"Vzz_1e21_V_per_m2": -14.4, "asymmetry": 0.6, "Vzz_axis": "at 16° to its shortest bond (to Co)", "isotope": "121Sb", "quadrupole_coupling_size_MHz": 189, "highest_NQR_line_MHz": 53.3}}}, "structure": {"cell": {"a": 12.863, "b": 9.122, "c": 9.12, "beta": 134.83}, "sites": [["Co", "4e", 0.25, 0.25, 0], ["Ni", "4f", 0.25, 0.25, 0.5], ["Sb", "4i", 0.1619, 0, 0.3207], ["Sb", "4i", 0.1671, 0, 0.0092], ["Sb", "8j", 0.0024, 0.3415, 0.8378], ["Sb", "8j", 0.1586, 0.1647, 0.6614]], "relaxed_in": "r²SCAN", "starting_structure": "a calculated one from the Materials Project"}, "ground_state": {"method": "r²SCAN", "program": "our DFT code", "energy_above_hull_meV_per_atom": 16, "magnetic_order": "none"}, "notes_on_the_results": {"notes": ["By Löwdin's projections, Sb2's p orbital along the axis of Vzz holds 1.21 electrons, and the two across it 1.04 each on average; Sb3's p orbital along the axis of Vzz holds 1.19 electrons, and the two across it 1.05 each on average; Sb4's p orbital along the axis of Vzz holds 1.19 electrons, and the two across it 1.05 each on average. These counts move charge from anions to cations, so they compare only between sites with like neighbours, and to about 0.03 electron. In our tests an imbalance of under 0.2 electron followed the gradient poorly.", "At Co and Ni, a coarser mesh of k-points may change the gradient by up to a quarter, or by 0.04 × 10²¹ V/m² where it is small.", "Where the asymmetry is near 1, Vzz's sign and axis say little."]}, "run_times": {"this_property": ["Our DFT code, r²SCAN single point with electric field gradients, 2 runs (16 atoms): 20 s (256 k-points) and 31 s (500 k-points) on 16 vCPUs (AMD EPYC).", "Our DFT code, r²SCAN single point (16 atoms, 256 k-points): 34 s on 16 vCPUs (AMD EPYC).", "Together these used 23 vCPU-minutes."]}}